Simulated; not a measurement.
{"material": "amorphous Ti₀.₉B₀.₁O₁.₉₅ on GaN", "family": "amorphous insulators on GaN and silicon carbide", "design": {"channel": "GaN", "host": "Ti", "guest": "B", "share": 0.1, "nitrogen": 0}, "what": "one cell of amorphous Ti₀.₉B₀.₁O₁.₉₅", "formula": "Ti32B4O70", "method": "Quenched from the melt with the learned potential PET-MAD, which also gave the vibrations, and relaxed with its cell in r²SCAN (our DFT code). The gap with vibrations is from one snapshot, so its difference from the gap at rest is noisy. A gap is at Γ. It passes over one filled level for every 20 anions, and up to as many empty ones that are spread over fewer than ten atoms. The number of empty levels that are passed over is 2 in r²SCAN, 1 in HSE06, and in dielectric-dependent PBE0 1 at rest and 1 in the snapshot. So those four gaps may not all end on the same level. With 1 empty level passed over in each, and the same filled ones, the gaps would be 3.53, 4.76, 5.50 and 5.19 eV. Our DFT code is version 0.2.0, and VASP is version 6.6.1, in our patched build r10. PET-MAD gives forces in two ways, as the gradient of its energy and by a quicker direct prediction, which needn't agree with it. This cell was quenched with the gradient, and the glasses in the method's own check against measurements with the direct forces. The optical permittivity is from r²SCAN in VASP.", "check_against_measurements": {"summary": "Barriers for holes were compared with 18 photoemission values from three groups, mostly of simple oxides on GaN. A change of insulator within one group's values was 0.63 eV off, against 1.03 eV for predicting no change, but among the metal oxides alone it was hardly better than predicting no change. Barriers for electrons failed the same check (1.6 eV off, no better than no change), and oxynitrides, the interface's own dipole and the other properties are unchecked.", "properties": {"barrier for holes": {"bar": "missed, with an error in a change of 0.63 eV, where 0.5 was allowed and predicting no change gives 1.03", "least_change_taken_as_resolved": "0.65 eV"}}, "failed": {"barrier for electrons": "an error in a change of 1.63 eV, against a bar of 0.50 and 1.60 for predicting no change"}}, "known_limit": "Against 12 measured cases on GaN and SiC, ten of this method's conduction edges were within about 0.8 eV, as often high as low. MgO's was about 3 eV too low, and that of an oxide of Al and Ti 1.5 eV too high. So a change in the barrier for electrons between insulators was no better than predicting none.", "caveats": ["By our own rule, a cell is partly crystallised if its cations' strongest Bragg peak is over half a perfect crystal's. Glassy ones have 0.15 to 0.4 of it, and some lie between.", "The hybrid's gaps of these glasses can miss those of real films by about 2 eV either way. Silica's is 9.9 eV against a measured 8.9 (Afanas'ev and Stesmans, 2000), and MgO's barriers on GaN are 2.3 eV for holes and 0.1 for electrons, against a measured 1.2 and 2.8 (Supardan and colleagues, 2019)."], "quench_ps": 14.1, "partly_crystallised": false, "density_g_cm3": 2.945, "optical_permittivity_zz": 4.054, "gap_ev": {"r2scan": 3.613, "hse06": 4.758, "dielectric_dependent_pbe0": 5.495, "dielectric_dependent_pbe0_with_vibrations": 5.193}, "cations": {"B": {"anions_around": 3.25, "median_bond_angstrom": 1.383}, "Ti": {"anions_around": 4.781, "median_bond_angstrom": 1.865}}, "largest_force_left_ev_angstrom": 0.043, "structure_from_learned_potential": {"lattice_angstrom": [[11.581, 0.0, 0.0], [0.0, 11.581, 0.0], [0.0, 0.0, 11.581]], "sites_fractional": [["O", 0.4403, 0.2161, 0.5805], ["Ti", 0.625, 0.4513, 0.2688], ["O", 0.7854, 0.5854, 0.9845], ["O", 0.5346, 0.7923, 0.5624], ["Ti", 0.5538, 0.1069, 0.5834], ["Ti", 0.9651, 0.3726, 0.5271], ["Ti", 0.9566, 0.0715, 0.2894], ["Ti", 0.3175, 0.1183, 0.6847], ["Ti", 0.1333, 0.6241, 0.4842], ["Ti", 0.6613, 0.1242, 0.0366], ["O", 0.8873, 0.2383, 0.5528], ["O", 0.3188, 0.8067, 0.6701], ["O", 0.6403, 0.2917, 0.9966], ["O", 0.4936, 0.1369, 0.9868], ["O", 0.7151, 0.7959, 0.9103], ["O", 0.0778, 0.8286, 0.2492], ["O", 0.5528, 0.4349, 0.6149], ["Ti", 0.0804, 0.4578, 0.0104], ["O", 0.0537, 0.012, 0.4001], ["O", 0.5825, 0.5892, 0.3194], ["O", 0.9692, 0.8553, 0.009], ["O", 0.8754, 0.7081, 0.1718], ["O", 0.3494, 0.5602, 0.214], ["Ti", 0.1085, 0.1599, 0.1012], ["O", 0.9495, 0.6799, 0.8475], ["O", 0.3189, 0.1061, 0.8318], ["O", 0.2005, 0.6021, 0.3482], ["O", 0.3007, 0.744, 0.2272], ["O", 0.4449, 0.0088, 0.6474], ["O", 0.6764, 0.1511, 0.6697], ["O", 0.8169, 0.4625, 0.5571], ["O", 0.3465, 0.621, 0.9773], ["Ti", 0.5337, 0.7077, 0.4191], ["Ti", 0.8334, 0.5972, 0.4465], ["Ti", 0.4302, 0.352, 0.6758], ["O", 0.5253, 0.829, 0.3194], ["O", 0.8175, 0.155, 0.0139], ["O", 0.2672, 0.2921, 0.678], ["O", 0.8751, 0.7486, 0.4608], ["Ti", 0.3687, 0.0363, 0.9851], ["O", 0.0191, 0.8271, 0.6606], ["Ti", 0.249, 0.6418, 0.0919], ["O", 0.2019, 0.0187, 0.6384], ["O", 0.0755, 0.3325, 0.4169], ["O", 0.213, 0.796, 0.0191], ["O", 0.6974, 0.4632, 0.1241], ["O", 0.7125, 0.5423, 0.784], ["Ti", 0.3944, 0.877, 0.247], ["B", 0.3137, 0.6387, 0.3079], ["O", 0.4875, 0.3799, 0.2366], ["Ti", 0.3413, 0.3984, 0.19], ["Ti", 0.6889, 0.1778, 0.332], ["Ti", 0.1506, 0.8941, 0.3698], ["O", 0.8449, 0.167, 0.3333], ["O", 0.8049, 0.5327, 0.3075], ["Ti", 0.8364, 0.5584, 0.1449], ["Ti", 0.489, 0.2995, 0.955], ["O", 0.6789, 0.6246, 0.5141], ["Ti", 0.4349, 0.5723, 0.855], ["O", 0.3678, 0.3351, 0.0444], ["O", 0.6706, 0.3286, 0.3604], ["Ti", 0.6841, 0.5156, 0.627], ["Ti", 0.0533, 0.7561, 0.9324], ["O", 0.8416, 0.9859, 0.5926], ["O", 0.1925, 0.5502, 0.6057], ["O", 0.6633, 0.9813, 0.9719], ["Ti", 0.7912, 0.6818, 0.8375], ["Ti", 0.1779, 0.8657, 0.6581], ["O", 0.0467, 0.2707, 0.9989], ["O", 0.6117, 0.0913, 0.4402], ["B", 0.2516, 0.8423, 0.9166], ["O", 0.0424, 0.3797, 0.6563], ["O", 0.0937, 0.6252, 0.0236], ["Ti", 0.4763, 0.8337, 0.6962], ["Ti", 0.7047, 0.4524, 0.9493], ["O", 0.5407, 0.4705, 0.922], ["B", 0.652, 0.8952, 0.8907], ["Ti", 0.9043, 0.2351, 0.9179], ["Ti", 0.1827, 0.4286, 0.7137], ["O", 0.4929, 0.6888, 0.7806], ["O", 0.9092, 0.1519, 0.7859], ["O", 0.1295, 0.4532, 0.8583], ["O", 0.3524, 0.8968, 0.9014], ["Ti", 0.8792, 0.8324, 0.5978], ["O", 0.79, 0.7469, 0.6923], ["O", 0.8265, 0.3666, 0.8927], ["Ti", 0.9438, 0.8468, 0.1677], ["O", 0.9925, 0.5488, 0.4724], ["O", 0.2923, 0.954, 0.3397], ["O", 0.1655, 0.835, 0.8314], ["O", 0.4171, 0.954, 0.1171], ["B", 0.1346, 0.2939, 0.3246], ["O", 0.2434, 0.3274, 0.2928], ["O", 0.4838, 0.2816, 0.7971], ["O", 0.082, 0.2111, 0.2531], ["O", 0.2015, 0.4655, 0.1011], ["O", 0.2428, 0.0997, 0.0548], ["O", 0.3532, 0.4798, 0.754], ["O", 0.9514, 0.4642, 0.1068], ["Ti", 0.8323, 0.1301, 0.6501], ["O", 0.1575, 0.7905, 0.4955], ["O", 0.3864, 0.6613, 0.4044], ["O", 0.5835, 0.9056, 0.7968], ["O", 0.0152, 0.0451, 0.1326], ["O", 0.6442, 0.1279, 0.1898], ["O", 0.8645, 0.9475, 0.2573]]}, "structure_after_r2scan": {"lattice_angstrom": [[11.756, -0.107, 0.086], [-0.107, 11.264, 0.005], [0.086, 0.005, 11.475]], "sites_fractional": [["O", 0.4483, 0.2285, 0.5723], ["Ti", 0.6201, 0.446, 0.2654], ["O", 0.7831, 0.5928, 0.9912], ["O", 0.5328, 0.7902, 0.5635], ["Ti", 0.5556, 0.1142, 0.5869], ["Ti", 0.9667, 0.3691, 0.5317], ["Ti", 0.9532, 0.0799, 0.2893], ["Ti", 0.3171, 0.1255, 0.6864], ["Ti", 0.1243, 0.6262, 0.4824], ["Ti", 0.6583, 0.1252, 0.0375], ["O", 0.8821, 0.2337, 0.5559], ["O", 0.3184, 0.8072, 0.6648], ["O", 0.6393, 0.2883, 0.9816], ["O", 0.4912, 0.1355, 0.9873], ["O", 0.7423, 0.814, 0.8825], ["O", 0.0796, 0.8315, 0.2482], ["O", 0.5582, 0.4606, 0.6285], ["Ti", 0.0804, 0.4525, 0.013], ["O", 0.0484, 0.0226, 0.4014], ["O", 0.5771, 0.589, 0.3087], ["O", 0.971, 0.8521, 0.0075], ["O", 0.8806, 0.7063, 0.1804], ["O", 0.3483, 0.5555, 0.216], ["Ti", 0.1117, 0.1584, 0.099], ["O", 0.9579, 0.6693, 0.8462], ["O", 0.3117, 0.1095, 0.8352], ["O", 0.2004, 0.5984, 0.3518], ["O", 0.299, 0.7437, 0.2301], ["O", 0.4427, 0.0165, 0.6518], ["O", 0.6736, 0.1573, 0.678], ["O", 0.8134, 0.4694, 0.563], ["O", 0.3423, 0.6179, 0.9794], ["Ti", 0.533, 0.7074, 0.4158], ["Ti", 0.8349, 0.5966, 0.4409], ["Ti", 0.4355, 0.365, 0.6689], ["O", 0.5215, 0.8345, 0.3198], ["O", 0.8144, 0.1592, 0.0286], ["O", 0.2695, 0.2966, 0.6713], ["O", 0.8933, 0.7501, 0.4563], ["Ti", 0.3679, 0.0337, 0.9829], ["O", 0.0174, 0.8258, 0.6628], ["Ti", 0.247, 0.6399, 0.0962], ["O", 0.2047, 0.0215, 0.6349], ["O", 0.0791, 0.3234, 0.4254], ["O", 0.2146, 0.7992, 0.0186], ["O", 0.699, 0.4537, 0.123], ["O", 0.7117, 0.5372, 0.7983], ["Ti", 0.3915, 0.8806, 0.2494], ["B", 0.3133, 0.6355, 0.3113], ["O", 0.4868, 0.371, 0.2229], ["Ti", 0.3403, 0.3915, 0.1882], ["Ti", 0.688, 0.1739, 0.3336], ["Ti", 0.1461, 0.9048, 0.3692], ["O", 0.8432, 0.1802, 0.3262], ["O", 0.7992, 0.5229, 0.3069], ["Ti", 0.8369, 0.5538, 0.146], ["Ti", 0.4838, 0.3009, 0.9503], ["O", 0.6833, 0.6327, 0.4958], ["Ti", 0.4347, 0.5732, 0.8577], ["O", 0.3593, 0.3322, 0.0365], ["O", 0.6568, 0.3243, 0.3664], ["Ti", 0.6942, 0.5441, 0.6322], ["Ti", 0.0574, 0.7528, 0.9334], ["O", 0.8299, 0.9733, 0.6033], ["O", 0.184, 0.5596, 0.6076], ["O", 0.6627, 0.9818, 0.967], ["Ti", 0.803, 0.6754, 0.8428], ["Ti", 0.1798, 0.8646, 0.6554], ["O", 0.0483, 0.2668, 0.9947], ["O", 0.6198, 0.0819, 0.4476], ["B", 0.2543, 0.8401, 0.9128], ["O", 0.042, 0.3747, 0.662], ["O", 0.0944, 0.6243, 0.0314], ["Ti", 0.4742, 0.8377, 0.6966], ["Ti", 0.7037, 0.4497, 0.9481], ["O", 0.537, 0.4722, 0.9291], ["B", 0.6625, 0.9024, 0.8762], ["Ti", 0.9021, 0.2327, 0.9247], ["Ti", 0.1832, 0.4311, 0.7127], ["O", 0.4957, 0.6947, 0.787], ["O", 0.899, 0.1437, 0.7934], ["O", 0.1351, 0.4568, 0.8604], ["O", 0.357, 0.8915, 0.8931], ["Ti", 0.8815, 0.8208, 0.6001], ["O", 0.7971, 0.7005, 0.6764], ["O", 0.8338, 0.3703, 0.9001], ["Ti", 0.9469, 0.8503, 0.1694], ["O", 0.9893, 0.5387, 0.4666], ["O", 0.2872, 0.9643, 0.3353], ["O", 0.1687, 0.8326, 0.829], ["O", 0.417, 0.9486, 0.1137], ["B", 0.1382, 0.291, 0.3293], ["O", 0.2484, 0.3211, 0.3013], ["O", 0.4755, 0.2831, 0.7921], ["O", 0.0819, 0.2167, 0.2491], ["O", 0.1965, 0.4587, 0.1083], ["O", 0.2439, 0.094, 0.0604], ["O", 0.3516, 0.4881, 0.7505], ["O", 0.9494, 0.4587, 0.1067], ["Ti", 0.8242, 0.1245, 0.6568], ["O", 0.1554, 0.7959, 0.4928], ["O", 0.3866, 0.6582, 0.406], ["O", 0.5918, 0.9103, 0.7852], ["O", 0.0147, 0.0426, 0.1318], ["O", 0.6353, 0.1259, 0.1924], ["O", 0.863, 0.9502, 0.2587]]}, "run_times": ["r²SCAN and HSE06 on the channel's crystal in our DFT code (4 atoms): 11 s on 16 vCPUs (Intel Xeon).", "melt and quench of the insulator on the channel with PET-MAD, 10 runs (289 atoms): 703 to 2,804 s each on 16 vCPUs (AMD EPYC, Intel Xeon).", "r²SCAN relaxation of the stack in our DFT code, 10 runs (379 atoms): 392 to 1,318 s each on 16 vCPUs (AMD EPYC, Intel Xeon).", "melt, quench and vibrations of the glass with PET-MAD, on its energy's gradient, 6 runs (106 atoms): 3,892 to 4,094 s each on 4 vCPUs (AMD EPYC).", "r²SCAN relaxation of the glass in our DFT code, 6 runs (106 atoms): 137 to 436 s each on 16 vCPUs (AMD EPYC, Intel Xeon).", "levels of the glass in our DFT code, once with HSE06 and twice with dielectric-dependent PBE0, 6 runs (106 atoms): 332 to 733 s each on 16 vCPUs (AMD EPYC, Intel Xeon)."]}